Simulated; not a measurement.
{"material": "A free film of tetragonal (P4₂/nmc) HfO2 with (001) faces, 6 layers of cations thick, at its crystal's own lattice, with 1 × (O replaced by NH) on each face of the cell", "series": ["A free film of tetragonal (P4₂/nmc) HfO2 with (001) faces, 6 layers of cations thick, at its crystal's own lattice, with both faces ended alike. What changes is the ending.", "A free film of HfO2 with faces that come from the fluorite cube's {100}, 6 layers of cations thick, at its crystal's own lattice, with 1 × (O replaced by NH) on each face of the cell. What changes is the phase and its face.", "A free film of a compound in the phase tetragonal (P4₂/nmc) with (001) faces, 6 layers of cations thick, at its crystal's own lattice, with 1 × (O replaced by NH) on each face of the cell. What changes is the compound.", "A free film of tetragonal (P4₂/nmc) HfO2 with (001) faces, 6 layers of cations thick, at its crystal's own lattice, with n × (O replaced by NH) on each face of the cell. What changes is the number n."], "method": "Plane-wave PAW DFT in VASP 6.6.1, with static nuclei and a 600 eV cutoff, on a neutral periodic film of Hf12O22N2H2 with 14 Å of vacuum and a dipole correction. It was cut from the crystal's r²SCAN+rVV10 structure (indexed on a cell of 3.565, 3.565 and 5.157 Å at 90.0°, 90.0° and 90.0°), with a face of 5.042 × 5.042 Å at 90.0°. Energies are on a 2×2 k-mesh that is shifted off Γ. Levels are on a 2×2 one with Γ, which can miss a band's edge, and so are HSE06's energies, as differences from r²SCAN+rVV10's. One-shot HSE06 is HSE06's energy and levels on r²SCAN+rVV10's orbitals, without self-consistency. There is no vibrational energy, substrate or electrode. The learned potential PET-MAD, with an electrostatic term of ours, relaxed 429 arrangements of a face on 1 cut of the crystal, with the inside held, and then 20 whole films. With its steps, r²SCAN+rVV10 relaxed 2 structures, and this is the lowest that keeps the phase. The others ended -0.28 eV from it. No larger cell was searched, and no other phase unless the film fell into it. Every atom was free, with no symmetry. The other functionals' values are single points on that structure and on its crystal's. By our own marks, a film keeps its phase if at most a twentieth of its middle layers' bonds break, as few are new, and as vectors they lie within 0.3 Å of the crystal's on average, and keep 40% of the differences between their lengths. A bond that moves by over 1.2 Å counts as broken.", "known_errors": ["We have no measured energy for this sort of ending.", "The crystals' ionisation energies in HSE06, one-shot or self-consistent, against 9 from photoemission on oxides and GaN: 7% off on average (our mark is 10%), and 3 are too large in size; the changes between them are 71% off (mark 50%), and 24 of 27 go the right way. This missed our marks.", "A search with twice the effort, from another seed, found a lower form, by over 0.02 J/m², in 3 of 34 films with an ending or moved ions that keep their phase. The largest gain was 0.09 J/m², or 8% of their mean surface energy.", "The records give the forms so found, but a film with no such start may have missed as much.", "With hydrogen on the faces, the levels depend on which of several nearly tied arrangements is lowest. In 33 of our first 94 watered films with several forms, those within 0.1 eV of each other differed by over 0.5 eV in the vacuum's step, and by up to 1.9 eV, or 30% of an ionisation energy.", "In PBEsol, Quantum ESPRESSO's energies for each area differ from VASP's by 1.1% on average, in 82 of our bare films.", "On average over the 348 of our bare HfO2 films that had both, one-shot HSE06 differs from self-consistent HSE06 by 0.3% in the energy for each area, +0.05 eV (+0.6%) in the ionisation energy and +0.13 eV (+2.5%) in the gap.", "Another code, our DFT code, with its own PAW files, puts the polar, antipolar and tetragonal crystals' r²SCAN+rVV10 energies over the monoclinic's within 2.1 meV per cation of VASP's, and within 3.5%."], "doubts": ["Some of these results are doubtful; see the notes after them."], "thickness_at_the_crystal's_density_nm": 1.55, "r²SCAN+rVV10_phase": "Of the 48 bonds that its middle has as cut, it has broken 0, and it has made 0 new. As vectors they lie 0.04 Å from the crystal's, and have 115% of the differences between their lengths. The coordination there is 6.4. So it keeps its phase. It is only metastable, as another film that was found lies 0.28 eV a cell (23 meV per cation) lower in r²SCAN+rVV10, at the same lattice. Of the 48 bonds that that one's middle has as cut, it has broken 6, and it has made 0 new. As vectors they lie 0.46 Å from the crystal's, and have 132% of the differences between their lengths. The coordination there is 6.6. So it has left its phase, as it was cut. Of the compound's crystals that we calculated, each turned and strained to fit, the nearest to its middle is polar orthorhombic (Pca2₁), with the atoms a root-mean-square 0.08 Å off, and the next is rhombohedral (R3), at 0.28 Å.", "energies": {"about": "The film's energy over that of its crystal and the gases, for the area of its two faces, so it's their mean. The cell takes up 2 NH3 and gives off 2 H2O, as free molecules at 0 K.", "surface_energy_J_per_m2": {"r²SCAN+rVV10": 2.393, "r²SCAN": 2.134, "PBEsol": 2.031, "LDA": 2.312, "one-shot HSE06": 1.939, "HSE06": 1.933, "spread_as_percent_of_the_main_value": 19}, "the_compound's_usual_phase": "monoclinic (P2₁/c)", "the_film's_energy_over_that_phase's_crystal_and_the_gases_meV_per_cation": {"r²SCAN+rVV10": 760.7, "r²SCAN": 711.8, "PBEsol": 672.0, "LDA": 725.9, "one-shot HSE06": 668.1, "HSE06": 665.9}, "its_own_crystal's_part_of_that_meV_per_cation": {"r²SCAN+rVV10": 127.8, "r²SCAN": 147.5, "PBEsol": 134.8, "LDA": 114.6, "one-shot HSE06": 155.5, "HSE06": 154.7}, "coverage": "3.93 × (O replaced by NH) per nm²", "energy_of_the_change_from_the_bare_film_eV": {"for": "each (O replaced by NH)", "r²SCAN+rVV10": 0.982, "r²SCAN": 1.028, "PBEsol": 0.932, "LDA": 0.894, "one-shot HSE06": 0.961, "HSE06": 0.959, "methods_agree_on_the_sign": "yes"}}, "r²SCAN+rVV10_stress": {"about": "The film's stress beyond its crystal's, as the mean of its two faces. It's positive where a face would shrink, and x is along the cell's first axis.", "surface_stress_N_per_m": {"xx": 1.52, "yy": 1.52, "xy": -5.65}}, "levels_eV": {"the_top's_vacuum_over_the_bottom's": {"r²SCAN+rVV10": 0.0, "r²SCAN": 0.0, "PBEsol": 0.0, "LDA": 0.0, "HSE06": 0.0}, "about_the_edges": "Against the vacuum beside each face. The film's own edges are its last filled and first empty levels, wherever in the film they lie. The crystal's edges are those of the bulk, placed by the mean potential at the middle layers' cations, so they leave out surface states and confinement.", "the_film's_own_edges": {"r²SCAN+rVV10": {"top": {"ionisation_energy": 5.85, "electron_affinity": 2.48}, "bottom": {"ionisation_energy": 5.85, "electron_affinity": 2.48}, "gap": 3.37}, "one-shot HSE06": {"top": {"ionisation_energy": 6.42, "electron_affinity": 2.03}, "bottom": {"ionisation_energy": 6.42, "electron_affinity": 2.03}, "gap": 4.39}, "HSE06": {"top": {"ionisation_energy": 6.39, "electron_affinity": 2.08}, "bottom": {"ionisation_energy": 6.39, "electron_affinity": 2.08}, "gap": 4.31}}, "the_crystal's_edges": {"r²SCAN+rVV10": {"top": {"ionisation_energy": 7.29, "electron_affinity": 2.12}, "bottom": {"ionisation_energy": 7.29, "electron_affinity": 2.12}, "gap": 5.17}, "one-shot HSE06": {"top": {"ionisation_energy": 8.0, "electron_affinity": 1.65}, "bottom": {"ionisation_energy": 8.0, "electron_affinity": 1.65}, "gap": 6.35}, "HSE06": {"top": {"ionisation_energy": 8.01, "electron_affinity": 1.76}, "bottom": {"ionisation_energy": 8.01, "electron_affinity": 1.76}, "gap": 6.25}}, "change_in_the_crystal's_ionisation_energy_from_the_bare_film_as_the_faces'_mean": {"r²SCAN+rVV10": -1.02, "one-shot HSE06": -1.02, "HSE06": -1.03, "methods_agree_on_the_sign": "yes"}}, "r²SCAN+rVV10_structure": {"about": "Coordinations are Hoppe's effective ones, with their weighted bond lengths. An anion's charge is Bader's, with its hydrogens'. A face's anions are those down to 1.2 Å under its outer layer of cations.", "space_group_within_0.05_A": "P2/c", "its_cut_leaves_two_like_faces": true, "the_crystal": {"coordination": 6.8, "bond_A": 2.143, "bader_charge_e": 2.67, "anions": ["8 O on 4 cations at 2.21 Å, -1.33 e"]}, "layers_of_cations_from_the_top": {"coordination": [4.8, 6.1, 6.4, 6.4, 6.1, 4.8], "bond_A": [2.068, 2.115, 2.128, 2.128, 2.115, 2.068], "bader_charge_e": [2.55, 2.66, 2.66, 2.66, 2.66, 2.55]}, "spacings_between_them_A": [2.592, 2.598, 2.591, 2.597, 2.592], "their_changes_from_the_crystal's_percent": [0.5, 0.7, 0.5, 0.7, 0.5], "each_face's_anions_and_any_foreign_ones_inside": {"top": ["1 NH on 2 cations at 2.11 Å, -1.17 e", "1 O on 2 cations at 2.00 Å, -1.27 e", "2 O on 4 cations at 2.22 Å, -1.33 e"], "bottom": ["1 NH on 2 cations at 2.11 Å, -1.17 e", "1 O on 2 cations at 2.00 Å, -1.27 e", "2 O on 4 cations at 2.22 Å, -1.33 e"]}, "cell_A": [[5.042, 0.0, 0.0], [0.0, 5.042, 0.0], [0.0, 0.0, 31.2]], "fractional_positions": {"H": "0.2515 0.7505 0.7753; 0.2496 0.2490 0.2247", "N": "0.2516 0.7505 0.7426; 0.2498 0.2490 0.2574", "O": "0.7517 0.2504 0.7388; 0.7515 0.7504 0.6776; 0.2520 0.2502 0.6775; 0.2514 0.7504 0.6573; 0.7520 0.2503 0.6553; 0.7513 0.7510 0.5927; 0.2515 0.2507 0.5925; 0.2511 0.7507 0.5743; 0.7514 0.2511 0.5734; 0.7497 0.7517 0.5092; 0.2498 0.2513 0.5088; 0.2497 0.7513 0.4912; 0.7496 0.2516 0.4908; 0.7504 0.7503 0.4266; 0.2500 0.2499 0.4257; 0.2502 0.7498 0.4075; 0.7499 0.2499 0.4073; 0.7503 0.7490 0.3447; 0.2498 0.2491 0.3427; 0.2503 0.7489 0.3225; 0.7499 0.2490 0.3224; 0.7499 0.7491 0.2612", "Hf": "0.5055 0.4965 0.7079; 0.9977 0.0044 0.7078; 0.4997 0.9992 0.6248; 0.0029 0.5023 0.6247; 0.0011 0.0005 0.5415; 0.5008 0.5002 0.5415; 0.5005 0.0003 0.4585; 0.0008 0.5006 0.4585; 0.0012 0.0009 0.3753; 0.4980 0.4979 0.3752; 0.9960 0.5031 0.2922; 0.5038 0.9952 0.2921"}}, "notes_on_the_results": {"doubts": ["The bare film that its change counts from is only metastable, 0.19 J/m² over one that has left the phase, in r²SCAN+rVV10.", "No barrier towards the lower film was calculated, so this one may only rest on a shoulder on the way there."]}, "run_times": ["a crystal's r²SCAN+rVV10 relaxation in VASP, with steps from PET-MAD, 6 runs (12 atoms): 264 to 519 s each on 8 vCPUs (AMD EPYC).", "a search of the faces with the learned potential PET-MAD, 5 runs (36 to 38 atoms): 110 to 396 s each on 16 vCPUs (AMD EPYC, Intel Xeon).", "a film's r²SCAN+rVV10 relaxation in VASP, with steps from PET-MAD, 4 runs (36 to 38 atoms): 485 to 1,573 s each on 16 vCPUs (AMD EPYC).", "relaxations with the learned potential PET-MAD, 3 runs (36 to 38 atoms): 40 to 54 s each on 8 vCPUs (AMD EPYC, Intel Xeon).", "a film's single points in VASP, in r²SCAN+rVV10, r²SCAN, PBEsol and the LDA, with Bader's charges by critic2, 2 runs (36 to 38 atoms): 495 to 533 s each on 16 vCPUs (AMD EPYC, Intel Xeon).", "a film's one-shot HSE06 single point in VASP, after one in r²SCAN+rVV10, 2 runs (36 to 38 atoms): 317 to 336 s each on 16 vCPUs (AMD EPYC).", "a film's HSE06 single point in VASP, after one in r²SCAN+rVV10, 2 runs (36 to 38 atoms): 1,336 to 2,095 s each on 32 vCPUs (AMD EPYC, Intel Xeon).", "a crystal's single points in VASP, in r²SCAN+rVV10, r²SCAN, PBEsol and the LDA, with Bader's charges by critic2, 2 runs (12 atoms): 239 to 288 s each on 8 vCPUs (AMD EPYC).", "a crystal's one-shot HSE06 single point in VASP, after one in r²SCAN+rVV10, 3 runs (12 atoms): 135 to 173 s each on 8 vCPUs (AMD EPYC).", "a crystal's HSE06 single point in VASP, after one in r²SCAN+rVV10 (12 atoms): 555 s on 16 vCPUs (AMD EPYC).", "a crystal's HSE06 single point in VASP, after one in r²SCAN+rVV10, 2 runs (12 atoms): 583 to 947 s each on 32 vCPUs (AMD EPYC).", "a crystal's r²SCAN+rVV10 relaxation in VASP, with steps from PET-MAD, 3 runs (12 to 24 atoms): 415 to 482 s each on 16 vCPUs (AMD EPYC).", "a crystal's single points in VASP, in r²SCAN+rVV10, r²SCAN, PBEsol and the LDA, with Bader's charges by critic2 (12 atoms): 176 s on 16 vCPUs (AMD EPYC).", "a molecule's r²SCAN+rVV10 relaxation in VASP, and its single points in the other functionals, 2 runs (3 to 4 atoms): 344 to 457 s each on 16 vCPUs (AMD EPYC, Intel Xeon)."]}